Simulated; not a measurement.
{"material": "amorphous SiO₂/largely crystalline HfO₂ with an oxide layer of 50% Ba and 50% Sc", "family": "dipole layers between amorphous silica and largely crystalline hafnia", "design": {"dopant": "Sc", "codopant": "Ba", "share": 50}, "added_cations_1e14_per_cm2": {"Ba": 3.63, "Sc": 3.63}, "method": "Learned potentials made this structure. NEP89 quenched the two films, and PET-MAD relaxed them, and then, with every mass set to 25 u, melted the middle of the stack at 5000 K, held it at 3200 K for 4.5 ps, cooled it to 1400 K in 9 ps and then to 100 K, and relaxed it. r²SCAN at 500 eV (PAW, Γ point, dipole correction) then relaxed it for up to 12 steps, towards 0.12 eV/Å. Atoms tagged 0 stayed where the potentials put them, and those tagged 2 moved as one body. The undoped stacks' and crystalline oxides' values were calculated beforehand in the DFT code, with the same PAW files. A threshold shift is the vacuum step of a blank, which is the same stack with a layer of HfO₂, less this stack's.", "check_against_measurements": "This method missed its check: for six elements, differences between mean shifts were 0.32 V off, where 0.25 was allowed and predicting no change gives 0.44. That supports a large change's direction, and not its size. The other quantities are unchecked. No measured shift was compared for Ba. Measured with Sc alone, in other stacks: −0.05 V for a whole film of its oxide, with fixed charge taken out (Adachi et al., ECS Transactions 11(4), 157, 2007).", "limits": "There is no silicon channel, gate metal or fixed charge, and the layer was put at the interface by hand. The potentials have no explicit long-range electrostatics. PET-MAD's energies favour large dipoles more than r²SCAN's do, so it probably exaggerates differences between layers. The slab's free faces can set its gap. The melt's height is fixed by an assumed volume for each oxide, which the added thickness mostly repeats.", "note": "This is one small glass. Its step scatters from glass to glass by 0.6 to 1.2 V, depending on the layer, so only the mean of many is a prediction. A state's shares are as the DFT code divides it among the atoms, and another division would give other shares.", "zero_of_the_shifts": "The blank only adds HfO₂ to HfO₂, which should shift nothing, yet its vacuum step lies 0.26 ± 0.05 V from that of the stack with no layer, for an unknown cause. So the zero of these shifts is unsure by about that much, and those from the blank were mostly more negative than the measured ones.", "threshold_shift_of_all_cells_V": {"mean": -0.88, "standard_error": 0.081, "cells": 128, "mean_from_the_stack_with_no_layer": -0.615}, "r2SCAN": {"vacuum_step_hafnia_less_silica_eV": -0.8, "slab_gap_eV": 4.134, "highest_filled_state_shares": {"O": 0.95, "Si": 0.0, "Hf": 0.03, "Sc": 0.01, "Ba": 0.01}, "lowest_empty_state_shares": {"O": 0.51, "Si": 0.04, "Hf": 0.08, "Sc": 0.04, "Ba": 0.33}, "threshold_shift_V": -1.144, "largest_force_left_eV_per_angstrom": 0.367, "dopants": {"Ba": {"effective_coordination_number": 6.22, "oxygen_bond_angstrom": 2.745, "share_of_its_oxygens_on_Si": 0.41, "share_of_its_oxygens_on_Hf": 0.55}, "Sc": {"effective_coordination_number": 5.06, "oxygen_bond_angstrom": 2.106, "share_of_its_oxygens_on_Si": 0.3, "share_of_its_oxygens_on_Hf": 0.6}}, "Si_O_Si_bridges": 45, "oxygens_on_one_Si": 6, "O_O_bonds": 0}, "structure_from_the_learned_potentials": {"cell_angstrom": [10.5, 10.5, 29.0], "elements": "O O O O O Si Si O Si Si Si Si O O O O O O Si O O O Si O Si Si O Si Si O O O O O O Si O O O O Si O O O O Si Si Si O O O Si Si Si O O O O O O O Si O O O Si O O Si Si O O Hf Hf O Hf Hf O Hf O O O O O Hf O O O O Hf O O Hf Hf Hf Hf Hf O Hf O O Hf Hf O O O O O O O O Hf O O Hf O Hf O O O O O Hf O O Hf O O O O O Hf O O O O Hf O Hf O O O Hf O Sc O Ba O O O Sc O Sc O O Ba Ba O Ba Sc O O", "tags": "111000101010110100111100010011000101110011101011010100111101110001110000212121122211121111122121111122212111222222222221211111122122211121121222111111111111111111", "positions_angstrom": [[7.521, 0.593, 9.852], [1.18, 7.906, 9.477], [10.427, 8.035, 12.361], [3.056, 2.138, 5.182], [9.836, 2.84, 7.474], [6.588, 8.017, 8.431], [9.292, 7.963, 11.281], [6.633, 6.939, 7.227], [2.737, 8.223, 9.214], [5.746, 5.693, 6.739], [6.104, 3.719, 11.244], [9.728, 3.36, 5.92], [9.289, 9.322, 10.372], [3.906, 1.605, 13.47], [7.892, 8.933, 8.276], [2.589, 1.058, 11.319], [4.562, 0.267, 6.349], [6.863, 2.815, 7.414], [6.474, 6.881, 11.36], [0.846, 3.216, 11.461], [7.332, 2.674, 11.474], [6.317, 7.371, 9.854], [1.737, 2.535, 6.015], [1.404, 1.349, 7.091], [3.181, 6.99, 6.594], [0.576, 6.428, 9.797], [0.522, 5.616, 8.423], [4.098, 9.515, 7.215], [9.337, 0.75, 13.295], [3.879, 9.6, 12.74], [2.936, 9.624, 8.367], [5.341, 8.984, 8.105], [10.031, 4.957, 6.045], [0.004, 0.942, 12.155], [1.696, 6.51, 6.193], [1.043, 1.647, 11.139], [3.464, 8.173, 10.643], [2.743, 7.307, 13.263], [3.284, 7.019, 8.229], [5.412, 4.876, 8.1], [3.935, 0.608, 12.167], [0.595, 1.504, 9.589], [5.284, 3.661, 12.644], [1.871, 3.975, 6.784], [2.848, 4.097, 12.687], [6.883, 3.196, 5.82], [1.414, 4.582, 12.122], [3.958, 3.281, 13.519], [3.531, 8.483, 6.093], [0.515, 5.089, 13.36], [0.426, 2.668, 5.059], [3.718, 8.023, 12.245], [5.512, 3.273, 8.214], [0.095, 1.511, 8.047], [9.554, 6.662, 10.302], [7.819, 7.564, 11.967], [1.486, 5.658, 10.905], [6.676, 5.247, 11.282], [6.562, 4.777, 5.69], [5.414, 0.786, 11.464], [7.91, 0.377, 12.516], [8.599, 10.094, 9.122], [9.449, 0.382, 7.949], [4.343, 6.039, 6.014], [8.344, 2.953, 5.212], [7.033, 1.055, 11.332], [5.44, 3.16, 9.854], [5.232, 7.303, 12.308], [0.892, 5.282, 6.885], [4.426, 1.811, 5.972], [4.299, 2.592, 7.396], [5.72, 2.302, 5.124], [7.44, 1.804, 23.511], [0.454, 2.979, 19.788], [2.188, 0.66, 23.93], [0.46, 8.25, 19.816], [3.94, 1.81, 23.51], [5.674, 9.421, 20.18], [8.091, 2.179, 16.183], [2.185, 5.914, 23.938], [0.437, 3.063, 21.932], [9.188, 8.353, 23.879], [2.053, 5.808, 16.559], [0.421, 1.586, 18.256], [3.997, 2.825, 19.8], [5.692, 0.66, 23.933], [9.15, 0.385, 16.57], [5.772, 6.921, 20.149], [0.516, 4.434, 18.337], [7.423, 2.801, 19.845], [2.189, 9.516, 20.254], [0.435, 5.589, 22.123], [3.935, 7.064, 23.508], [2.249, 0.378, 18.426], [9.188, 9.721, 22.401], [5.71, 5.492, 18.736], [7.543, 7.976, 19.707], [5.676, 4.197, 20.343], [9.238, 0.31, 18.633], [9.18, 1.715, 20.082], [9.185, 5.912, 23.941], [0.437, 1.806, 23.511], [5.689, 9.725, 22.405], [5.701, 1.643, 19.961], [5.687, 5.916, 23.937], [0.487, 9.517, 18.179], [9.218, 9.439, 20.264], [2.23, 4.221, 20.276], [7.44, 0.338, 22.113], [5.687, 3.102, 23.885], [9.188, 3.098, 23.893], [2.187, 9.727, 22.401], [2.184, 8.355, 23.874], [0.437, 8.315, 21.921], [7.438, 7.061, 23.51], [0.437, 0.342, 22.115], [9.187, 4.471, 22.418], [7.447, 3.061, 21.932], [5.684, 8.356, 23.88], [2.224, 0.592, 16.337], [3.938, 8.316, 21.922], [7.5, 1.491, 18.142], [2.383, 5.454, 18.424], [2.056, 7.027, 19.657], [9.076, 2.065, 14.253], [5.717, 0.141, 18.444], [4.079, 1.554, 18.014], [7.442, 8.31, 21.923], [3.936, 5.588, 22.125], [4.036, 4.226, 18.324], [3.941, 0.342, 22.117], [5.688, 4.476, 22.415], [2.189, 3.101, 23.885], [5.552, 10.416, 16.414], [9.132, 4.224, 20.169], [6.298, 2.444, 15.561], [0.436, 7.063, 23.507], [7.21, 4.107, 18.328], [3.971, 8.128, 19.795], [9.186, 0.655, 23.931], [7.512, 9.419, 18.315], [7.439, 5.588, 22.124], [2.185, 4.474, 22.414], [3.939, 3.064, 21.928], [4.518, 1.582, 15.932], [3.866, 9.485, 18.316], [7.847, 8.657, 15.664], [2.274, 1.742, 19.918], [7.292, 6.644, 18.064], [9.22, 6.764, 14.818], [0.491, 7.188, 14.028], [4.144, 6.767, 18.209], [0.502, 10.132, 15.881], [3.772, 3.45, 15.089], [9.78, 10.036, 14.228], [3.479, 7.919, 15.85], [8.412, 4.743, 13.748], [1.122, 8.394, 15.501], [1.125, 3.618, 15.772], [8.962, 5.176, 18.246], [9.008, 3.901, 16.422], [9.427, 6.991, 19.393]]}, "structure_after_r2SCAN": {"cell_angstrom": [10.5, 10.5, 29.0], "elements": "O O O O O Si Si O Si Si Si Si O O O O O O Si O O O Si O Si Si O Si Si O O O O O O Si O O O O Si O O O O Si Si Si O O O Si Si Si O O O O O O O Si O O O Si O O Si Si O O Hf Hf O Hf Hf O Hf O O O O O Hf O O O O Hf O O Hf Hf Hf Hf Hf O Hf O O Hf Hf O O O O O O O O Hf O O Hf O Hf O O O O O Hf O O Hf O O O O O Hf O O O O Hf O Hf O O O Hf O Sc O Ba O O O Sc O Sc O O Ba Ba O Ba Sc O O", "tags": "111000101010110100111100010011000101110011101011010100111101110001110000212121122211121111122121111122212111222222222221211111122122211121121222111111111111111111", "positions_angstrom": [[7.611, 0.555, 9.824], [1.173, 7.938, 9.454], [10.254, 7.772, 12.706], [3.056, 2.138, 5.182], [9.836, 2.84, 7.474], [6.588, 8.017, 8.431], [9.348, 7.926, 11.429], [6.633, 6.939, 7.227], [2.736, 8.232, 9.196], [5.746, 5.693, 6.739], [6.288, 3.753, 11.135], [9.728, 3.36, 5.92], [9.35, 9.245, 10.427], [4.028, 1.763, 13.316], [7.892, 8.933, 8.276], [2.737, 1.086, 11.193], [4.562, 0.267, 6.349], [6.863, 2.815, 7.414], [6.506, 6.886, 11.331], [1.044, 3.251, 11.432], [7.518, 2.709, 11.297], [6.302, 7.416, 9.855], [1.737, 2.535, 6.015], [1.404, 1.349, 7.091], [3.181, 6.99, 6.594], [0.596, 6.452, 9.782], [0.522, 5.616, 8.423], [4.098, 9.515, 7.215], [9.498, 0.871, 13.106], [4.032, 9.681, 12.673], [2.936, 9.624, 8.367], [5.341, 8.984, 8.105], [10.031, 4.957, 6.045], [0.137, 0.945, 11.949], [1.696, 6.51, 6.193], [1.205, 1.703, 11.038], [3.494, 8.23, 10.603], [2.801, 7.443, 13.204], [3.284, 7.019, 8.229], [5.412, 4.876, 8.1], [4.068, 0.693, 12.074], [0.692, 1.581, 9.524], [5.538, 3.713, 12.546], [1.871, 3.975, 6.784], [3.137, 4.246, 12.36], [6.883, 3.196, 5.82], [1.625, 4.643, 12.024], [4.151, 3.45, 13.302], [3.531, 8.483, 6.093], [0.821, 5.093, 13.336], [0.426, 2.668, 5.059], [3.796, 8.094, 12.182], [5.512, 3.273, 8.214], [0.095, 1.511, 8.047], [9.62, 6.644, 10.412], [7.806, 7.588, 11.992], [1.592, 5.724, 10.823], [6.829, 5.29, 11.148], [6.562, 4.777, 5.69], [5.545, 0.847, 11.393], [8.023, 0.431, 12.461], [8.67, 10.028, 9.147], [9.449, 0.382, 7.949], [4.343, 6.039, 6.014], [8.344, 2.953, 5.212], [7.158, 1.101, 11.268], [5.491, 3.157, 9.837], [5.251, 7.282, 12.267], [0.892, 5.282, 6.885], [4.426, 1.811, 5.972], [4.299, 2.592, 7.396], [5.72, 2.302, 5.124], [7.839, 2.349, 23.065], [0.795, 3.592, 19.359], [2.586, 1.206, 23.484], [0.808, 8.728, 19.386], [4.338, 2.356, 23.064], [6.046, 9.955, 19.778], [8.299, 2.486, 15.777], [2.583, 6.459, 23.492], [0.835, 3.609, 21.486], [9.586, 8.899, 23.434], [2.338, 6.261, 15.99], [0.83, 2.124, 17.862], [4.384, 3.389, 19.369], [6.09, 1.205, 23.488], [9.501, 0.834, 16.249], [6.13, 7.457, 19.694], [0.89, 4.971, 17.836], [7.866, 3.477, 19.38], [2.568, 10.031, 19.82], [0.833, 6.134, 21.677], [4.334, 7.609, 23.062], [2.623, 0.886, 18.125], [9.586, 10.267, 21.955], [6.09, 6.046, 18.252], [7.92, 8.496, 19.28], [6.079, 4.771, 19.872], [9.62, 0.862, 18.288], [9.568, 2.287, 19.675], [9.584, 6.457, 23.495], [0.835, 2.352, 23.065], [6.087, 10.27, 21.959], [6.103, 2.237, 19.552], [6.086, 6.461, 23.491], [0.854, 10.054, 17.808], [9.613, 9.968, 19.853], [2.616, 4.805, 19.796], [7.838, 0.884, 21.667], [6.085, 3.648, 23.439], [9.587, 3.644, 23.447], [2.585, 10.273, 21.956], [2.582, 8.9, 23.428], [0.835, 8.86, 21.475], [7.836, 7.606, 23.064], [0.835, 0.887, 21.669], [9.585, 5.016, 21.972], [7.845, 3.607, 21.486], [6.082, 8.902, 23.434], [2.6, 0.96, 15.984], [4.336, 8.861, 21.476], [7.866, 2.048, 17.782], [2.756, 5.973, 17.874], [2.421, 7.563, 19.1], [9.265, 2.279, 13.884], [6.126, 0.701, 18.14], [4.436, 2.048, 17.655], [7.84, 8.856, 21.478], [4.335, 6.134, 21.679], [4.414, 4.754, 17.838], [4.339, 0.887, 21.672], [6.086, 5.022, 21.969], [2.588, 3.647, 23.439], [6.012, 10.869, 16.072], [9.556, 4.78, 19.763], [6.529, 2.889, 15.164], [0.834, 7.608, 23.061], [7.642, 4.768, 17.832], [4.344, 8.628, 19.358], [9.584, 1.2, 23.485], [7.901, 9.998, 17.972], [7.838, 6.133, 21.678], [2.583, 5.02, 21.968], [4.338, 3.609, 21.482], [4.832, 1.972, 15.629], [4.264, 10.008, 17.925], [8.161, 8.997, 15.497], [2.668, 2.298, 19.543], [7.552, 7.32, 17.531], [9.711, 6.733, 15.51], [0.996, 7.152, 14.379], [4.502, 7.306, 17.707], [0.827, 10.51, 15.64], [3.94, 3.716, 14.839], [9.996, 10.218, 14.071], [3.925, 8.705, 15.54], [8.767, 5.072, 13.538], [1.483, 8.781, 15.321], [1.399, 3.674, 15.581], [9.397, 5.865, 17.328], [9.32, 4.119, 15.938], [9.773, 7.564, 18.855]]}, "run_times": ["melt and quench of 2 cells with the learned potential PET-MAD, 64 runs (162 atoms): 1,989 to 7,762 s each on 4 vCPUs (AMD EPYC, Intel Xeon).", "r²SCAN relaxation, 128 runs (162 atoms): 109 to 644 s each on 16 vCPUs (AMD EPYC, Intel Xeon).", "HSE06 single point, 4 runs (162 atoms): 524 to 730 s each on 16 vCPUs (AMD EPYC)."]}